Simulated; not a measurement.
{"formula": "Na2Nb4O11", "space_group": "Cc", "property": "orbital make-up of the electronic states", "method": {"name": "r²SCAN, with Löwdin's projections of the states", "program": "our DFT code", "known_error": "In our tests on 61 crystals, our DFT code and VASP agreed within 0.05 eV on a centre and 1 point on a share nine times in ten, but another choice of orbitals often changes a share by 10 to 60% of itself, and typically moves a centre by 0.1 eV, or by 0.3 for an early metal's d and 0.7 for a metal's p."}, "notes": ["Our DFT code projects the states on free atoms' orbitals, made orthogonal by Löwdin's method, and our own script averages over energy, so counts and shares are approximate.", "A shell's centre is the mean energy of the middle 80% of its filled states, over all its element's atoms, and its marks are the means around their 10% and 90% points. Its count includes its share of the bonds, so a formally empty shell has one too.", "What a shell has below the lowest energy that is counted, as in the 2s bands of N, O and F, is left out, so its count can be short.", "Energies are from the valence-band top, and states are counted down to −12 eV. A shell may have gaps between its marks, so its centre is a mean and needn't be a level. Weight in a distant band can pull a mark far out, and the centre too.", "The shares of the highest filled and the lowest empty state are means over any states that are degenerate with them. Those within 0.3 eV can differ, since a flatter band nearby can outweigh that state.", "The rest of the states lies in shells that aren't named, such as most elements' outer s, or in no orbital, as between the atoms. Most metals' empty p shells aren't projected on, so their neighbours' counts and shares take in part of that weight.", "The remaining notes are on the crystal's structure and ground state.", "In a wide-gap oxide of Ti, V, Nb, Ta, Mo or W, the gap in r²SCAN is typically 0 to 15% below the measured edge of absorption, by our tests."], "structure": {"cell": {"a": 11.039, "b": 6.122, "c": 12.738, "beta": 106.21}, "sites": [["Na", "4a", 0, 0.2386, 0], ["Na", "4a", 0.1775, 0.2477, 0.5122], ["Nb", "4a", 0.087, 0.1252, 0.7477], ["Nb", "4a", 0.2694, 0.4224, 0.2587], ["Nb", "4a", 0.3289, 0.2401, 0.0021], ["Nb", "4a", 0.4152, 0.0764, 0.7602], ["O", "4a", 0.0125, 0.1358, 0.5983], ["O", "4a", 0.0915, 0.4841, 0.7568], ["O", "4a", 0.172, 0.1367, 0.9197], ["O", "4a", 0.2076, 0.1332, 0.2567], ["O", "4a", 0.2506, 0.2479, 0.7292], ["O", "4a", 0.2572, 0.4103, 0.1026], ["O", "4a", 0.3234, 0.5132, 0.9156], ["O", "4a", 0.3586, 0.0118, 0.6028], ["O", "4a", 0.4356, 0.2537, 0.2894], ["O", "4a", 0.4302, 0.0897, 0.9171], ["O", "4a", 0.478, 0.3638, 0.7618]], "relaxed_in": "r²SCAN", "starting_structure": "a measured one from the Crystallography Open Database"}, "values": {"filled_shells": {"Nb 4d": {"electrons_per_atom": 2.5, "centre_eV": -3.57, "lower_mark_eV": -5.1, "upper_mark_eV": -1.5}, "O 2p": {"electrons_per_atom": 4.9, "centre_eV": -2.15, "lower_mark_eV": -4.6, "upper_mark_eV": -0.4}}, "shares_within_0.3_eV_of_the_valence_band_top_percent": {"O 2p": 96, "Nb 4d": 2, "the rest": 2}, "shares_within_0.3_eV_of_the_conduction_band_bottom_percent": {"Nb 4d": 83, "O 2p": 14, "the rest": 3}, "shares_of_the_highest_filled_state_percent": {"O 2p": 95, "Nb 4d": 2, "the rest": 2}, "shares_of_the_lowest_empty_state_percent": {"Nb 4d": 86, "O 2p": 11, "the rest": 2}}, "ground_state": {"method": "r²SCAN", "program": "our DFT code", "energy_above_hull_meV_per_atom": 6, "magnetic_order": "none"}, "run_times": {"this_property": ["Our DFT code, r²SCAN single point with density of states (34 atoms, 75 k-points, 605-point k-mesh for the density of states): 2.9 min on 16 vCPUs (AMD EPYC)."]}}